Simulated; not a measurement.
{"formula": "PdAg3", "space_group": "I4/mmm", "property": "electric field gradients and quadrupole couplings", "method": {"name": "r²SCAN", "program": "our DFT code", "known_error": "In our tests on 74 crystals, 83 quadrupole couplings of various elements lay typically 10% from the measured ones, and within 25% four times in five, though small ones can be far off."}, "notes": ["The gradients are for atoms at rest. Vzz is the tensor's principal value of largest size. A coupling is the size of eQVzz/h, for the isotope's tabulated quadrupole moment Q (Stone, IAEA, INDC(NDS)-0833, 2021). A site's number counts its element's sites in the structure's order.", "The gradient at Pd is what is left of large parts that cancel. In our repeats of gradients over 0.3 × 10²¹ V/m² that passed our other checks, our DFT code's and VASP's sizes differed by over a quarter at 3 of 36 sites of Pd and 12 of 55 of Pt."], "caution": "Some of these results are doubtful; see the notes after them.", "values": {"sites": {"Pd": {"Vzz_1e21_V_per_m2": 0.62, "asymmetry": 0.0, "Vzz_axis": "along c", "isotope": "105Pd", "quadrupole_coupling_size_MHz": 9.84, "highest_NQR_line_MHz": 2.95}, "Ag1": {"Vzz_1e21_V_per_m2": 3.14, "asymmetry": 0.0}, "Ag2": {"Vzz_1e21_V_per_m2": -1.49, "asymmetry": 0.0}}}, "structure": {"cell": {"a": 4.075, "c": 7.993}, "sites": [["Pd", "2a", 0, 0, 0], ["Ag", "2b", 0, 0, 0.5], ["Ag", "4d", 0, 0.5, 0.25]], "relaxed_in": "r²SCAN", "starting_structure": "a calculated one from the Materials Project"}, "ground_state": {"method": "r²SCAN", "program": "our DFT code", "energy_above_hull_meV_per_atom": 0, "magnetic_order": "none"}, "notes_on_the_results": {"notes": ["By Löwdin's projections, Pd's d orbitals hold 9.59 electrons, and dxy + dx²−y² − (dxz + dyz)/2 − dz² is −0.01, with z along the axis of Vzz. These counts move charge from anions to cations, so they compare only between sites with like neighbours, and to about 0.03 electron. A positive imbalance makes Vzz more positive, but uneven p orbitals, which aren't counted, often outweigh it.", "At Ag1 and Ag2, a coarser mesh of k-points may change the gradient by up to a quarter, or by 0.04 × 10²¹ V/m² where it is small."]}, "run_times": {"this_property": ["Our DFT code, r²SCAN single point with electric field gradients (4 atoms, 16,000 k-points): 15 s on 16 vCPUs (AMD EPYC).", "Our DFT code, r²SCAN single point with electric field gradients (4 atoms, 6,400 k-points): 23 s on 4 vCPUs (AMD EPYC).", "Our DFT code, r²SCAN single point (4 atoms, 3,456 k-points): 22 s on 4 vCPUs (AMD EPYC).", "Together these used 7.0 vCPU-minutes."]}}